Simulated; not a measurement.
{"property": "XPS core-level shifts at a defect", "host": "silicon", "formula": "Si", "space_group": "Fd-3m", "defect": "Te on a site of Si next to Te on a site of Si", "symbol": "Te_Si–Te_Si(0)", "charge": 0, "series": ["Core-level shifts of Te in silicon", "Core-level shifts of the host's atoms around a guest on a site of Si next to Te on a site of Si in silicon"], "method": "Every value is calculated by DFT, and not measured, in the plane-wave PAW program VASP 6.6.1. The cell has 216 sites, on a lattice from r²SCAN in our DFT code, with one mean-value k-point, a cutoff of 320 eV and the PAW files Si_GW and Te_GW. The start is the lowest state of this charge in an earlier search of many sites, shapes and spins, in r²SCAN and HSE06. Its relaxation is in the meta-GGA r²SCAN, as a closed shell. That state's bonds, charges and core levels are used to choose at most three atoms, within 5.5 Å of the defect. On that structure, r²SCAN, the screened hybrid HSE06 and the GGA PBEsol give each one's binding energy as the difference of two total energies (ΔSCF), without and with a whole core hole. Its electron leaves the cell, the valence electrons relax, and the atoms and the other core electrons are held. The hole has no spin, and there is no spin–orbit coupling. Such an energy holds a constant of the PAW file, so only its shift is given, from a reference in the same supercell. Our own code aligns each cell with the perfect one by its far atoms' core levels, and takes out the potential of a charged defect's images, as Kumagai and Oba's point charges (Phys. Rev. B 89, 195205) in the crystal's calculated static permittivity. The warm-ups start from neutral atoms' density, which in a charged cell draws a harmless warning from VASP's mixer (BRMIX).", "definitions": "A positive shift is to a higher binding energy. It's that between two peaks of one sample, with one Fermi level, in the limit of few defects. A defect that moves the Fermi level also moves all the peaks together, which isn't counted. A charged defect's own potential is counted, with no screening by free carriers or by a nearby defect of the other sign. The initial-state part is from the Kohn–Sham core level in the ground state, and the screening part is the rest, which is negative where the electrons screen the hole better than at the reference. The final state is the one that an SCF with a closed shell reached, and there are no satellites, widths or intensities. Few atoms lie beside a dilute defect, so a shift doesn't show that its peak could be seen. A small v is a vacancy.", "lab_check": "This method missed its lab check, whose mark was a mean miss of 25%. On 36 shifts of a host's atom with one or two known bonds changed, r²SCAN's mean miss was 0.63 eV, or 56% of the measured shifts' mean size (59% in HSE06 and 52% in PBEsol). Of the 34 that were measured at 0.3 eV or more, it gave 33 the right sign and 1 almost no shift, but it gave the smaller shift of Si–H in silicon the wrong sign. All are lines of O, C, Si, Ge or As, so no metal's line was checked, and none was measured at a lone defect in a bulk crystal. They are of the same bond at a surface, at an interface or in a film, where its strain, screening and charge differ. Our shift was too large in 13 of the 14 where our defect was charged (mostly O–H), and too small in 15 of the 22 where it was neutral. On 6 shifts between two forms of a guest, mostly in heavily doped or implanted samples, r²SCAN's mean miss was 2.55 eV (89%), with every sign right. Most of that miss is from two shifts in SiO₂ between forms of opposite charge, which it made about 2.5 times too large.", "known_error": "In our tests in r²SCAN, a cell about twice as large moved 35 shifts at 16 charged defects by a mean 0.02 eV (1.5% of their mean size) and at most 0.08, and 12 shifts at 6 neutral ones by a mean 0.04 eV (6%) and at most 0.15, at a deep defect in silicon. A cutoff of 600 eV with harder PAW files for the light elements moved 20 shifts by a mean 0.01 eV (0.7%). Like atoms' core levels in the perfect cells differ by up to 0.04 eV, and mostly by under 0.01, so a shift of under 0.1 eV means little. Searching 61 defects again, with three times the random moves, found a lower state at 7 of their 183 stable charges (4%).", "notes": ["With one k-point, atoms that should be alike beside a deep defect in silicon can differ in their places and shifts, and the most shifted of them is the one given. ", "In our tests on a few gas molecules, the frozen core of this PAW file for Si made Si 2p shifts about 10% larger than all-electron ΔSCF's in PySCF with bonds to F or Cl, and about 20% with bonds to O."], "lines": [{"line": "Te 3d", "atom": "Te1", "which": "the defect's own Te", "neighbours_in_r²SCAN": "6 Si at 2.58 to 3.30 Å and 1 Te at 3.32 Å", "against": "the line of Te_Si(+2) in the same crystal", "note": "With the hole the far atoms feel only part of the charge that they do of a hole in the perfect crystal (60% in r²SCAN, 57% in HSE06 and 54% in PBEsol). So some charge may have fallen towards that hole, or another final state may lie close by, and this shift is less sure.", "shift_eV": {"r²SCAN": -2.22, "HSE06": -2.29, "PBEsol": -1.93}, "agreement_between_methods": "The three methods agree on the sign. They span 0.36 eV, or 17% of their mean size.", "parts_in_r²SCAN_eV": {"initial_state": -1.97, "screening": -0.25}, "alignment_and_images_included_in_r²SCAN_eV": -0.36, "reference_sites_in_r²SCAN": [{"neighbours": "4 Si at 2.62 Å"}]}, {"line": "Te 3d", "atom": "Te2", "which": "the defect's own Te", "neighbours_in_r²SCAN": "3 Si at 2.57 to 2.58 Å", "against": "the line of Te_Si(+2) in the same crystal", "note": "With the hole the lowest empty level lies only 0.19 eV in r²SCAN and 0.16 eV in PBEsol above the highest filled one, at this k-point, and the far atoms feel only part of the charge that they do of a hole in the perfect crystal (49% in r²SCAN, 47% in HSE06 and 46% in PBEsol). So some charge may have fallen towards that hole, or another final state may lie close by, and this shift is less sure.", "shift_eV": {"r²SCAN": -1.49, "HSE06": -1.54, "PBEsol": -1.32}, "agreement_between_methods": "The three methods agree on the sign. They span 0.22 eV, or 15% of their mean size.", "parts_in_r²SCAN_eV": {"initial_state": -1.42, "screening": -0.07}, "alignment_and_images_included_in_r²SCAN_eV": -0.36, "reference_sites_in_r²SCAN": [{"neighbours": "4 Si at 2.62 Å"}]}, {"line": "Si 2p", "atom": "Si5", "which": "the Si whose bonds the defect changes most, or one of several such, which is on or near a site of its own, 2.6 Å from the nearest part of the defect", "neighbours_in_r²SCAN": "3 Si at 2.33 to 2.34 Å and 1 Te at 2.58 Å", "against": "the line of Si in the perfect crystal", "note": "With the hole the lowest empty level lies only 0.12 eV in r²SCAN and 0.10 eV in PBEsol above the highest filled one, at this k-point, and the far atoms feel only part of the charge that they do of a hole in the perfect crystal (57% in r²SCAN and 63% in PBEsol). So some charge may have fallen towards that hole, or another final state may lie close by, and this shift is less sure.", "shift_eV": {"r²SCAN": 0.45, "PBEsol": 0.45}, "no_value": {"HSE06": "With the core hole, the far atoms feel about half of the usual charge or less, by a rough test of ours. So unless a filled defect level is only polarised, the valence band may have given the defect much of an electron, leaving a hole spread over the cell, whose energy this cell can't give."}, "agreement_between_methods": "The two methods agree on the sign. They span 0.00 eV, or 0% of their mean size.", "parts_in_r²SCAN_eV": {"initial_state": 0.68, "screening": -0.23}, "alignment_and_images_included_in_r²SCAN_eV": 0.11, "reference_sites_in_r²SCAN": [{"neighbours": "4 Si at 2.36 Å"}]}], "structure_in_r²SCAN": {"shape": "One Te lies 0.89 Å from a 4-fold site of Si, with 6 Si at 2.58 to 3.30 Å and 1 Te at 3.32 Å. One Te lies on a 4-fold site of Si, with 3 Si at 2.57 to 2.58 Å. Those two atoms are 3.32 Å apart.", "largest_force_eV_per_Å": 0.03, "triplet_above_the_closed_shell_at_this_structure_and_k_point_eV": 0.13, "nearest_and_most_shifted_atoms": {"columns": "atom, x, y and z (Å from the defect's middle), and initial-state shift (eV; Si 2p and Te 3d) from its own site in the perfect crystal, or for one of the defect's own atoms from its reference", "rows": ["Te1 0.951 -0.972 -0.951 -1.97", "Te2 -0.951 0.972 0.952 -1.42", "Si3 0.546 2.437 2.437 +0.64", "Si4 -2.437 2.436 -0.546 +0.64", "Si5 -2.429 -0.533 2.429 +0.68", "Si6 2.019 1.118 -2.019 +0.43", "Si7 -1.146 -2.010 -2.056 +0.34", "Si8 2.056 -2.010 1.146 +0.34", "Si9 3.255 -3.238 -0.435 +0.04", "Si10 0.435 -3.238 -3.255 +0.04", "Si11 3.251 -0.433 -3.251 +0.05", "Si12 1.810 -4.512 -1.811 +0.06", "Si13 1.811 -1.798 -4.533 +0.05", "Si14 4.533 -1.798 -1.811 +0.05", "Si15 -3.697 3.704 0.943 +0.13", "Si16 -0.943 3.705 3.697 +0.13", "Si17 -0.906 -1.810 3.669 +0.21", "Si18 -3.669 -1.810 0.906 +0.21"]}, "references": {"Te_Si(+2)": "One Te lies on a 4-fold site of Si, with 4 Si at 2.62 Å."}, "primitive_cell_Å": ["0.0000 2.7221 -2.7221", "-2.7221 -2.7221 0.0000", "0.0000 2.7221 2.7221"], "supercell_matrix": [[-3, -6, -3], [-3, 0, 3], [-3, 0, -3]], "nearest_image_Å": 16.3}, "run_times": ["r²SCAN relaxation in VASP, with core levels and a triplet's single point, 2 runs (216 atoms): 749 to 792 s each on 16 vCPUs (AMD EPYC).", "r²SCAN relaxation of the perfect cell in VASP, with core levels and Bader charges (216 atoms): 466 s on 16 vCPUs (AMD EPYC).", "r²SCAN single point in VASP, and its Bader charges in critic2 (216 atoms): 447 s on 16 vCPUs (Intel Xeon).", "r²SCAN single points without a core hole and with each, in VASP, from a semilocal warm-up, 3 runs (216 atoms): 456 to 1,073 s each on 16 vCPUs (AMD EPYC, Intel Xeon).", "HSE06 single point without a core hole, in VASP, from a semilocal warm-up, 3 runs (216 atoms): 758 to 1,251 s each on 16 vCPUs (AMD EPYC, Intel Xeon).", "HSE06 single point with a core hole, in VASP, from a semilocal warm-up, 5 runs (216 atoms): 729 to 1,971 s each on 16 vCPUs (AMD EPYC).", "PBEsol single points without a core hole and with each, in VASP, from a semilocal warm-up, 3 runs (216 atoms): 297 to 809 s each on 16 vCPUs (AMD EPYC, Intel Xeon).", "PBEsol single point without a core hole, in VASP, from a semilocal warm-up (216 atoms): 156 s on 16 vCPUs (AMD EPYC)."]}